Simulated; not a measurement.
{"formula": "Hf2GaN", "space_group": "R-3m", "property": "surface energy and work function", "of": {"face": "(1 0 -1 4)", "termination": "Hf, with GaN at 0.22 Å beneath it as cut"}, "method": {"name": "r²SCAN on a slab", "program": "dft", "known_error": "In our r²SCAN tests, work functions were 0.2 eV too low on average and up to 0.7 (37 faces of 16 crystals), and five elements' mean surface energies within 21% of measurement; compounds' are untested."}, "notes": ["The surface stress is rough: in our test on one face of a metal, it went from 0.8 to 1.9 N/m with the mesh and the thickness.", "The cut breaks 23.9 Hf–Hf (3.13 to 3.20 Å), 8.0 Ga–Ga (3.20 Å), 8.0 Hf–Ga (2.87 Å) and 8.0 Hf–N (2.24 Å) bonds per nm², for the two new faces together.", "The slab is bare and stoichiometric. A learned potential (PET-OMat) chose its cut and starting positions, from which r²SCAN relaxed it. A reconstruction may have been missed, and no other thickness was tried.", "The values leave out spin–orbit coupling."], "caution": "The crystal's structure or ground state is in some doubt; see the notes after the results.", "values": {"surface_energy_J_per_m2": 1.35, "work_function_eV": 3.83, "tensile_surface_stress_averaged_over_directions_N_per_m": 4.1, "outer_atoms_move_out_from_slab_middle_A": {"Hf": -0.28}}, "structure": {"cell": {"a": 3.202, "c": 20.767}, "sites": [["Hf", "6c", 0, 0, 0.2276], ["Ga", "3a", 0, 0, 0], ["N", "3b", 0, 0, 0.5]], "relaxed_in": "r²SCAN", "starting_structure": "a calculated one from the Alexandria database", "slab": {"atoms": 24, "thickness_A": 14.7, "surface_cell": {"a": 3.2, "b": 7.85, "gamma": 90.0}}}, "ground_state": {"method": "r²SCAN", "program": "dft", "energy_above_hull_meV_per_atom": 98, "magnetic_order": "none"}, "notes_on_the_results": {"notes": ["The remaining notes are on the crystal's structure and ground state.", "Another structure of this formula, one built by analogy with a form of Ti₂GaN, in space group P6_3/mmc, lies 53 meV per atom below the crystal."]}, "run_times": {"this_property": ["The learned potential PET-OMat, first guess at the structure, which DFT may not use (4 atoms): 9 s on 4 vCPUs (AMD EPYC).", "The learned potential PET-OMat, screening and relaxations of candidate slabs, 3 runs (at most 112 atoms): from 33 s (1 face) to 2.4 min (13 faces) on 16 vCPUs (AMD EPYC), summing to 3.8 min.", "r²SCAN relaxation in a fixed cell, 4 runs (cell with vacuum): from 96 s (24 atoms, 60 k-points, 7 steps) to 10 min (48 atoms, 36 k-points, 7 steps) on 16 vCPUs (Intel Xeon), summing to 20 min.", "r²SCAN relaxation in a fixed cell (8 atoms, 144 k-points, cell with vacuum, 4 steps): 18 s on 4 vCPUs (Intel Xeon).", "r²SCAN single point, 5 runs: from 52 s (8 atoms, 1,728 k-points) to 5.8 min (48 atoms, 72 k-points, cell with vacuum) on 16 vCPUs (Intel Xeon), summing to 12 min.", "r²SCAN single point, 5 runs: from 16 s (8 atoms, 289 k-points, cell with vacuum) to 1.8 min (8 atoms, 1,632 k-points) on 4 vCPUs (Intel Xeon), summing to 4.8 min.", "Together these used 9.7 vCPU-hours.", "These runs were for 5 cuts of its faces together."]}}